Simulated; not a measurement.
{"fragment": "AlCl2", "formula": "AlCl2", "face": "IrAl(110)", "about": "Part of a network of reactions for the thermal atomic layer deposition of IrAl on itself. The slab was cut from the crystal at rev-vdW-DF2's lattice (a = 3.006 Å), and is 6.5 Å thick, with its lowest 50% of atoms held and Al and Ir outermost. In rev-vdW-DF2 it had the lowest surface energy, by only 1 to 3%, of 8 endings of 5 low-index faces that aren't polar, each in its smallest cell, at chemical potentials midway between those of the film's equilibria with its two neighbouring solids. In rev-vdW-DF2's tests of this slab with Cl, CO and an adatom, a finer k-mesh than the energies' moved an energy of adsorption by up to 0.04 eV (2.2%), a wider cell (where the site was the same) by 0.02 eV (1.0%), and more held layers by 0.08 eV (4.1%), where the percentages are of those energies' mean size.", "method": "Plane-wave PAW DFT. rev-vdW-DF2 made the structures and vibrations, from starts that learned potentials proposed, and r²SCAN+rVV10, optB88-vdW and RPBE are single points on those structures. optB88-vdW is close kin to rev-vdW-DF2, so their agreement shows little, and RPBE has no dispersion, so it binds large fragments too weakly. A star marks what is adsorbed. Each fragment is alone in its cell on a clean face, where a film that grows is crowded and rough. Energies are electronic, with no zero-point energy unless they say so. The slab is Al32Ir32, with its lowest 32 atoms held, in a cell of 1.02 nm² by 25 Å, with a dipole correction. Its k-mesh is 2×2 shifted for structures and 3×3 for energies, which are extrapolated from a Gaussian smearing of 0.2 eV. Each energy had a search for lower electronic states. rev-vdW-DF2's also tested for a magnet, and the other methods have spin only where it found one. Free molecules and solids were relaxed in rev-vdW-DF2 too, in cells and meshes of their own, and each method has one cutoff for them and the slab. Atoms count as bonded within 1.22 times the sum of their covalent radii plus 0.1 Å, and hollows of different stacking aren't told apart. Wavenumbers are with the slab held still, so by the reduced mass the stretch of a bond to one of its atoms is too low, by up to about half where that atom is much the lighter.", "search": "The learned potential PET-MAD relaxed 112 starts, which were made by docking it at random sites. It then tried 64 changes to the lowest. Another learned potential relaxed 144 more starts. DFT relaxed 6 of the proposed structures. Its state came from none of those searches' starts, but from a second search or a saddle's descent.", "known_errors": ["Against 9 binding energies of H, O and small molecules on Ru, Rh and Ir, derived from measurements, the mean absolute error was 0.33 eV (29% of the mean size) in rev-vdW-DF2, 0.49 (43%) in r²SCAN+rVV10, 0.33 (29%) in optB88-vdW and 0.29 (25%) in RPBE. In rev-vdW-DF2, all of them were too strong. RPBE's error is mostly that of NH₃ and two alkanes, which it binds too weakly or not at all. In rev-vdW-DF2, 7 differences between them of over 0.2 eV (0.61 on average) were 25% off, and 100% had the right sign. So rev-vdW-DF2 missed our pass mark (0.2 eV and 25%, with differences under 50% off and 85% right in sign). Trends between faces are barely tested. No measured case had a halogen, a precursor or a large ligand, or was on Mo or a compound.", "In all 26 whole reactions that were checked against tabulated enthalpies (of metal halides, carbonyls and RuO₄), all four methods put the way from the gaseous precursor to the film too far uphill, by a mean 1.6 to 1.9 eV a molecule (47% to 57% of the mean size). Their spread doesn't show this error, and how it's shared among the steps is unknown.", "A random 75 early fragments were searched again, about three times as hard and from another seed. In rev-vdW-DF2 that found a state over 0.1 eV lower (3% of a mean formation energy) in 6 of them, by at most 0.8 eV. The larger ones among them had had about 50 to 65 starts on PET-MAD, where later ones have 112."], "first_starts_that_became_something_else_on_PET-MAD": {"AlCl* + Cl*": 12, "Al* + 2 Cl*": 1}, "formation_energy_eV": {"reaction": "Al(solid) + 2 HCl(g) → AlCl2* + H2(g)", "rev-vdW-DF2": -4.07, "r²SCAN+rVV10": -4.31, "optB88-vdW": -4.29, "RPBE": -3.4, "range": "0.91 eV, 23% of their mean size (0.24 eV without RPBE)", "signs": "agree"}, "in_rev-vdW-DF2": {"bonded": "Al to 2 Al and 2 Ir; Cl to 1 Al", "bonds_to_the_slab_Å": {"Al1–Ir(s)": [2.53, 2.53], "Al1–Al(s)": [2.82, 2.93], "Cl2–Al(s)": [2.58]}, "own_bonds_Å": {"Al1–Cl2": 2.23, "Al1–Cl3": 2.12}, "bader_charge_e": 0.5, "bader_charges_e": {"Al1": 2.14, "Cl2": -0.83, "Cl3": -0.8}, "work_function_eV": {"clean": 5.22, "with_it": 5.7}, "d_band_centre_of_the_bonded_atoms_when_clean_eV": -1.69, "largest_move_of_a_slab_atom_Å": 0.16, "wavenumbers_cm-1": "43 53 75 117 133 143 216 399 520", "poses_and_their_eV_above_it_on_the_structures_mesh": [["Al to 2 Al and 2 Ir; Cl to 1 Al", 0.0], ["Al to 2 Al and 2 Ir", 0.02], ["Al to 1 Ir; Cl to 1 Ir", 0.27]], "structure_Å": "Al1 0.00 0.00 1.87; Cl2 -1.69 1.19 2.71; Cl3 1.21 -0.85 3.40; Al(s) -1.81 1.28 0.13; Al(s) 1.79 -1.27 -0.06; Ir(s) 0.86 1.21 -0.18; Ir(s) -0.86 -1.22 -0.18"}, "run_times": ["a search for a fragment's poses with the learned potential PET-MAD (67 atoms): 526 s on 16 vCPUs (Intel Xeon).", "relaxations with a learned potential, and not DFT (67 atoms): 16 s on one shared H100.", "rev-vdW-DF2 relaxation of a slab, 7 runs (64 to 67 atoms): 18 to 484 s each on 16 vCPUs (AMD EPYC, Intel Xeon).", "rev-vdW-DF2 single point on a slab, with a search for lower electronic states, 4 runs (64 to 67 atoms): 13 to 227 s each on 16 vCPUs (AMD EPYC).", "r²SCAN+rVV10 single point on a slab, with a search for lower electronic states, 2 runs (64 to 67 atoms): 79 to 146 s each on 16 vCPUs (AMD EPYC, Intel Xeon).", "optB88-vdW single point on a slab, with a search for lower electronic states, 2 runs (64 to 67 atoms): 28 to 30 s each on 16 vCPUs (AMD EPYC).", "RPBE single point on a slab, with a search for lower electronic states, 2 runs (64 to 67 atoms): 19 to 36 s each on 16 vCPUs (AMD EPYC).", "rev-vdW-DF2 force constants of an adsorbate by finite differences in the DFT code (67 atoms): 173 s on 16 vCPUs (AMD EPYC)."]}